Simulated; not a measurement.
{"formula": "SrNiO3", "space_group": "P6_3/mmc", "property": "quasiparticle band gap", "method": {"name": "G₀W₀ from r²SCAN with the DFT code's correction for the incomplete basis, without phonons or spin–orbit coupling, but for the values that name the coupling", "program": "The DFT code, with the basis correction from", "known_error": "In our tests on 9 compounds of Fe, Co or Ni, G₀W₀ from r²SCAN with the basis correction and the self-energy's diagonal alone missed 9 measured band gaps by 0.3 eV on average (by 35% in the median) and by 0.4 at worst, and was too wide in 8 and too narrow in 1. Spin–orbit coupling was included in 7 of those tests."}, "notes": ["If the gap lies between d levels of Ni, it is among the least sure in GW, and can change by over 0.5 eV with the functional that GW starts from.", "For the gap with spin–orbit coupling, each band edge is moved as the coupling moves it in r²SCAN.", "Excitons absorb light below this gap: by some tens of meV in a covalent semiconductor, by up to several tenths of an eV in an oxide, and by 1 to 4 eV where molecular ions or separate groups, such as NO₂⁻ or VO₄³⁻, hold them.", "Coordinates of k are in the reciprocal axes of the conventional cell."], "caution": "The crystal's structure or ground state is in some doubt; see the notes after the results.", "structure": {"cell": {"a": 5.379, "c": 4.735}, "sites": [["Sr", "2c", "1/3", "2/3", 0.25], ["Ni", "2a", 0, 0, 0], ["O", "6h", 0.8459, 0.6918, 0.25]], "relaxed_in": "r²SCAN+U (U = 2.4 eV on Ni)", "starting_structure": "a calculated one from the Materials Cloud three-dimensional crystals database, as copied in the data set Massive Atomic Diversity"}, "values": {"band_gap_eV": 2.79, "gap_type": "indirect", "valence_top_at": "Γ", "conduction_bottom_at": "near k = (0.5, 0, 0.4)", "least_direct_gap_eV": 2.98, "least_direct_gap_at": "near k = (0.5, 0, 0.33)", "numerical_error_eV": 0.25, "quasiparticle_weight_at_valence_top": 0.69, "quasiparticle_weight_at_conduction_bottom": 0.7, "gap_between_the_same_states_in_r²SCAN_eV": 1.76, "gap_between_the_same_states_with_bare_exchange_eV": 12.3, "band_gap_with_spin_orbit_eV": 2.79, "least_direct_gap_with_spin_orbit_eV": 2.98}, "ground_state": {"method": "r²SCAN+U", "program": "dft", "energy_above_hull_meV_per_atom": 17, "band_gap_eV": 1.76, "magnetic_order": "none"}, "notes_on_the_results": {"notes": ["G₀W₀ starts from r²SCAN without the U, whose gap on this structure is 1.67 eV.", "In r²SCAN, G₀W₀'s two edge states lie 0.09 eV farther apart than r²SCAN's own band edges.", "On 80 k-points, with the screening and the empty bands cut off at 100 eV, G₀W₀'s gap is an unconverged 3.11 eV between the final edge states. Extrapolating the mesh, from 48 and 80 points, changes that by −0.03 eV. The DFT code's own correction for the incomplete basis, taken from two further runs on that finer mesh, one without it and one with it and with the program's own choice of bands and screening cutoff, changes it by −0.28 eV. The numerical error is about ±0.25 eV, mostly from the basis. The basis's share of that error isn't measured for this crystal, but is taken as 40% of the correction, and at least 0.25 eV.", "The compact d levels of Ni converge very slowly with the basis in GW, so where they form a band edge, the gap rests on the DFT code's correction for that basis, and may be off by a few tenths of an eV.", "Spin–orbit coupling changes r²SCAN's gap by under 0.02 eV.", "As is usual, this G₀W₀ takes only the self-energy's diagonal, and linearises the quasiparticle equation. The weights Z are from the runs without the basis correction.", "The DFT code gives the quasiparticle levels and their correction for the basis, and our own scripts extrapolate them in k-points and interpolate them onto a denser mesh of k-points.", "The remaining notes are on the crystal's structure and ground state.", "The crystal lies 17 meV per atom above another structure of this formula, one from our own calculations in space group Pnma."]}, "run_times": {"this_property": ["G₀W₀@r²SCAN quasiparticle energies with their ground state, 2 runs (10 atoms, 315 bands, 100 eV screening cutoff): 19 s (48 k-points) and 19 s (80 k-points) on 4 vCPUs (AMD EPYC).", "r²SCAN+U single point with band energies, 2 runs (10 atoms, 392 k-points): 8 s (bands at 3 k-points) and 9 s (bands at 16 k-points) on 4 vCPUs (AMD EPYC).", "G₀W₀@r²SCAN quasiparticle energies without the basis correction, with their ground state (10 atoms, 80 k-points, 315 bands, 100 eV screening cutoff): 25 s on 4 vCPUs (Intel Xeon).", "G₀W₀@r²SCAN quasiparticle energies with the basis correction, with their ground state (10 atoms, 80 k-points, 222 bands, 100 eV screening cutoff): 94 s on 4 vCPUs (Intel Xeon).", "r²SCAN single point, 2 runs (10 atoms): 5 s (5×5×5 k-mesh) and 7 s (392 k-points) on 4 vCPUs (AMD EPYC).", "r²SCAN single point with band energies, 3 runs (10 atoms, 5×5×5 k-mesh): from 5 s (bands at 4 k-points) to 10 s (bands at 70 k-points) on 4 vCPUs (AMD EPYC), summing to 21 s.", "r²SCAN+SOC single point with band energies (10 atoms, 5×5×5 k-mesh, with a search for the band edges over many further k-points): 7 s on 16 vCPUs (AMD EPYC).", "Together these used 16 vCPU-minutes."]}}